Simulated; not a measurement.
{"formula": "La3BO3N2", "space_group": "Pnma", "property": "point defect", "of": {"defect": "Be on B's site"}, "method": {"name": "r²SCAN supercell at one k-point, searched from several starting structures in PBEsol, corrected for its size, and set against HSE06's band edges", "program": "VASP 6.6.1, with our DFT code for the band edges and the permittivity, and pydefect 0.10.1 for the correction", "known_error": "Twenty-four acceptors' levels were 0.26 eV from measured ones on average, and mostly too deep; formation energies were 0.5 eV off for Schottky and Frenkel pairs, nearly all in halides, and a like calculation of neutral oxygen vacancies was 0.8 eV off."}, "notes": ["Charges from +1 to −1 were calculated, in a supercell of 108 atoms whose images lie 11.0 Å apart. There, at one mean-value k-point, away from Γ, VASP relaxed nine defect structures with PBEsol, and then, with r²SCAN, the best at each charge that the defect held. A relaxation stops, often at its first step in the second functional, once it is predicted to gain under 4 meV more in the first or 8 meV in the second, and that gain is counted. One that runs out of steps may have up to 50 meV left. The size correction (after Kumagai and Oba) uses a static permittivity of 23 to 28 by axis.", "N₂ and O₂ are taken as no richer than at 1000 K and 1 bar, and all else is at 0 K.", "Only the nearest neighbours are listed, so longer bonds may be left out.", "The remaining notes are on the crystal's structure and ground state.", "The gap in r²SCAN is typically 20 to 30% too narrow, by our tests."], "caution": "Some of these results are doubtful; see the notes after them.", "structure": {"cell": {"a": 12.721, "b": 3.706, "c": 11.029}, "sites": [["La", "4c", 0.1146, 0.25, 0.1101], ["La", "4c", 0.1275, 0.25, 0.7253], ["La", "4c", 0.3844, 0.25, 0.9172], ["B", "4c", 0.2902, 0.25, 0.4181], ["O", "4c", 0.4032, 0.25, 0.4211], ["O", "4c", 0.4464, 0.25, 0.7102], ["O", "4c", 0.4668, 0.25, 0.1102], ["N", "4c", 0.2329, 0.25, 0.5319], ["N", "4c", 0.2384, 0.25, 0.3002]], "relaxed_in": "r²SCAN", "starting_structure": "a calculated one from the Materials Project"}, "values": {"host_band_gap_eV": 2.15, "stable_charges": [0, -1], "transition_levels": [{"charges": "0/-1", "above_valence_band_eV": 0.69, "below_conduction_band_eV": 1.46}], "formation_energy_with_fermi_level_at_valence_band_top_eV": {"0": 1.92, "-1": 2.6}, "formation_energy_with_fermi_level_in_mid_gap_eV": 1.53, "growth_for_these_energies": {"favours_the_defect": "most", "chemical_potentials_from_elements_at_0_K_eV": {"Be": -1.46, "B": -1.73}, "in_equilibrium_with": ["the phases into which the crystal would decompose, in its place", "N₂ gas at 1000 K and 1 bar", "solid BN from the Materials Project", "solid La₆BO₆N₃ from the Materials Project", "solid BeO from the Materials Project", "solid LaBN₂ from the Materials Project"]}, "unpaired_electrons": {"0": 1, "-1": 0}, "capture_of_a_carrier": {"charge_before": 0, "captures": "electron", "zero_phonon_line_eV": 1.46, "relaxation_energy_eV": 0.87, "mean_phonon_energy_meV": 62, "huang_rhys_factor": 14.1, "classical_barrier_to_nonradiative_capture_eV": 0.1, "emission_peak_if_radiative_eV": null, "emission_width_at_300_K_eV": null}}, "ground_state": {"method": "r²SCAN", "program": "our DFT code", "energy_above_hull_meV_per_atom": 7, "magnetic_order": "none"}, "notes_on_the_results": {"notes": ["Aligned by the mean electrostatic potential, HSE06's valence-band top lies 0.52 eV below r²SCAN's, and its conduction-band bottom 0.13 eV above r²SCAN's, whose gap is 1.50 eV with the supercell's settings. Unless it is said below, a deep level stays put while those edges move, so its depth changes by that edge's shift.", "At a charge of −1, it has 1 O at 1.55 Å and 2 N at 1.61 Å, where B had 1 O at 1.44 Å and 2 N at 1.45 Å. At a charge of 0, with one unpaired electron and 83% of the atoms' spin on two N, it has 1 O at 1.50 Å and 2 N at 1.60 Å, where B had 1 O at 1.44 Å and 2 N at 1.45 Å.", "These energies put the crystal 7 meV per atom above its competing phases of other formulas, which is within the functional's error, so it is taken as level with them, which narrows the chemical potentials' range or fixes them.", "At a charge of 0 the defect can capture an electron from the conduction-band bottom, which frees 1.46 eV. The atoms then move, by 2.3 amu^½ Å in mass-weighted distance, and give 0.87 eV to phonons, so the emission peaks at 0.59 eV. Of that relaxation, 0.25 eV is the correction for the cell's size, mostly for the ions' polarisation beyond it. The motion and its forces are only those within the cell. By the forces that set off that motion, the phonons' mean energy is 62 meV, and so the Huang–Rhys factor is 14. That makes the band 0.55 eV wide at half its height in the cold, and 0.60 eV at 300 K. The two states' parabolas cross 0.10 eV up, which is the classical barrier to capture without light. Any error in HSE06's gap passes into these energies. Stiff modes rule the phonons' mean energy, so the Huang–Rhys factor is a lower bound. By these energies so much of what the capture frees goes to phonons that it would hardly give light, so its peak and width are only for information. In our tests in GaN, this method's emission peaks were 0.15 to 0.9 eV too low.", "Much of the conduction-band bottom lies on La, whose 4f levels r²SCAN misplaces, so the defect's levels are less sure than usual.", "With the Fermi level at the valence-band top, the formation energy is 4.54 eV at a charge of +1. By these runs that charge is never stable, and in a larger cell the defect may not keep it."]}, "run_times": {"this_property": ["Our DFT code, r²SCAN single point (36 atoms, 20 k-points): 28 s on 4 vCPUs (AMD EPYC).", "Our DFT code, HSE06 single point (36 atoms, 32 k-points): 4.6 min on 32 vCPUs (AMD EPYC).", "Our DFT code, r²SCAN single point with band energies (36 atoms, 48 k-points, bands at 4 k-points): 15 s on 16 vCPUs (AMD EPYC).", "Our DFT code, r²SCAN DFPT Γ-point phonons, permittivity and Born charges with their ground state (36 atoms, 60 k-points, further k-points of its own for the field's response): 5.7 min on 16 vCPUs (AMD EPYC).", "pydefect, finite-size charge corrections, 14 runs: 2 to 4 s each on 4 vCPUs, summing to 37 s.", "Its runs, timed or not, include those on the perfect crystal, and any on an element, but not those behind its hull of competing phases."]}}